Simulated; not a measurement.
{"formula": "Sr8Ga2O", "space_group": "C2/m", "property": "Bader charges", "method": {"name": "r²SCAN+rVV10, with Bader's analysis of the density", "program": "our DFT code", "known_error": "In our tests on over 100 crystals, our DFT code's and VASP's mean charges of an element differed by 0.01 e in the median, and by about 0.3 e at most, in perchlorates, where our DFT code's match a calculation with all the electrons."}, "notes": ["Sites are numbered by element in the order of the structure's list, and are given only where an element's atoms differ by 0.05 e or more.", "A Bader charge is not an oxidation state: in a salt it's usually smaller, and in an alloy it also counts how the atoms share the space.", "Our own script averages the atoms' charges, and gives any maximum of the density on a bond between two like atoms of a non-metal or metalloid to those atoms.", "The remaining notes are on the crystal's structure and ground state.", "r²SCAN+rVV10 can give a metal moments that are too large, or that the real one lacks, and can choose the wrong order."], "caution": "Some of these results are doubtful; see the notes after them.", "structure": {"cell": {"a": 30.384, "b": 4.316, "c": 6.597, "beta": 97.62}, "sites": [["Sr", "4i", 0.0664, 0, 0.2638], ["Sr", "4i", 0.1613, 0, 0.8154], ["Sr", "4i", 0.3, 0, 0.6656], ["Sr", "4i", 0.4637, 0, 0.2022], ["Ga", "4i", 0.2579, 0, 0.112], ["O", "2a", 0, 0, 0]], "relaxed_in": "r²SCAN+rVV10", "starting_structure": "a calculated one from the Alexandria database"}, "values": {"mean_charges_e": null}, "ground_state": {"method": "r²SCAN+rVV10", "program": "our DFT code", "energy_above_hull_meV_per_atom": 95, "magnetic_order": "ferrimagnetic", "kind_of_order_is_decided_in_this_method": false}, "notes_on_the_results": {"notes": ["A run for this analysis departs from the ground state's: a moment differs by 0.88 μB. So one of the two isn't converged, or they are in different states. For that reason its figures, which follow, don't count as the crystal's values.", "Bader charges, in e, as each element's mean: Sr +0.62, Ga −1.67 and O −1.61.", "Where an element's atoms differ, their charges by site are: Sr1 +0.61, Sr2 +0.60, Sr3 +0.99 and Sr4 +0.18 to +0.37.", "The atoms' regions have mean volumes, in Å³, of: Sr 40.0, Ga 44.0 and O 20.4.", "The remaining notes are on the crystal's structure and ground state.", "The magnetic order is undecided, since the lowest states are too close to rank with confidence.", "In its magnetic order, a distortion shifts atoms by up to 0.03 Å, which is averaged out in the structure that is given."]}, "run_times": {"this_property": ["Our DFT code, r²SCAN+rVV10 single point with Bader charges (11 atoms, 288 k-points, spin-polarised): 22 min on 16 vCPUs (AMD EPYC)."]}}